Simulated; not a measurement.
{"formula": "Ba3V2O8", "space_group": "R-3m", "property": "vacancy", "of": {"defect": "Ba vacancy", "charge": 0}, "method": {"name": "r²SCAN supercell, relaxed in a fixed cell", "program": "dft", "known_error": "In 25 pure metals the vacancy's energy was 0.3 eV from the measured one on average and up to 1.1 eV off, and five vacancies other than O's in compounds with a gap were 0.2 to 1.1 eV too low; no alloy or metallic compound was checked, and of magnetic compounds only two oxides, whose O vacancies were 0.3 and 0.9 eV too high."}, "notes": ["Those differ slightly, which adds to the error of any difference between the runs, and can by itself fail a check.", "Only the neutral defect was calculated, though in a crystal with a gap a charged one may cost less.", "An element's sites are numbered in the order in which the structure lists them.", "The remaining notes are on the crystal's structure and ground state.", "In our tests on thirteen oxides of pentavalent V, the gap in r²SCAN was from 13% narrower than the measured one to 30% wider, and more often wider."], "values": {"formation_energy_with_its_atom_put_in_its_element_eV": null, "element_as": null, "change_of_net_moment_muB": null}, "structure": {"cell": {"a": 5.79, "c": 21.344}, "sites": [["Ba", "3a", 0, 0, 0], ["Ba", "6c", 0, 0, 0.2051], ["V", "6c", 0, 0, 0.4072], ["O", "6c", 0, 0, 0.3276], ["O", "18h", 0.161, 0.839, 0.5657]], "relaxed_in": "r²SCAN", "starting_structure": "a measured one from the Crystallography Open Database"}, "ground_state": {"method": "r²SCAN", "program": "dft", "energy_above_hull_meV_per_atom": 0, "magnetic_order": "none"}, "notes_on_the_results": {"notes": ["Its energy isn't settled. Of the 41 atoms over 5.1 Å away, it moves 2 by more than the 0.5 Å that is allowed. The largest such move is O's 1.11 Å, so the supercell may be too small for it, or the crystal unstable. In a supercell of 78 atoms that repeats every 11.4 Å, the calculation gave 10.00 eV for the vacancy on Ba2, against bcc Ba (space group Im-3m). A lone vacancy's energy in this crystal may be very different, so nothing here counts as a value. A learned potential (PET-OMat) gave DFT its first guess. Four further starting structures for DFT, on one of the sites, had a new bond between two of the vacancy's anions. One of those gave the lowest form. Such a starting structure might lower another site too."]}, "run_times": {"this_property": ["The learned potential PET-OMat, relaxations of a supercell with a vacancy (77 atoms, 2 defect positions): 3.0 min on 16 vCPUs (AMD EPYC).", "r²SCAN relaxation in a fixed cell, 9 runs (8 k-points): from 34 s (77 atoms, 5 steps) to 5.9 min (77 atoms, spin-polarised, 19 steps) on 16 vCPUs (AMD EPYC), summing to 19 min.", "r²SCAN single point, 17 runs (77 atoms): from 36 s to 2.2 min (both of those: 8 k-points, spin-polarised) on 16 vCPUs, summing to 20 min.", "r²SCAN single point, 2 runs (13 atoms): 6 s (48 k-points) and 7 s (108 k-points) on 4 vCPUs.", "r²SCAN single point, 4 runs (77 atoms, 8 k-points, spin-polarised): 2.9 to 3.4 min each on 16 vCPUs (AMD EPYC), summing to 12 min.", "Together these used 14 vCPU-hours.", "Its runs, timed or not, include those on the perfect crystal, but not any shared ones behind its element's energy."]}}